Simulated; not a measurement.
{"formula": "Y2Pt9Al16", "space_group": "Immm", "property": "electric field gradients and quadrupole couplings", "method": {"name": "r²SCAN", "program": "our DFT code", "known_error": "In our tests on 74 crystals, 83 quadrupole couplings of various elements lay typically 10% from the measured ones, and within 25% four times in five, though small ones can be far off."}, "notes": ["The gradients are for atoms at rest. Vzz is the tensor's principal value of largest size. A coupling is the size of eQVzz/h, for the isotope's tabulated quadrupole moment Q (Stone, IAEA, INDC(NDS)-0833, 2021). A site's number counts its element's sites in the structure's order. The gradients are calculated with harder PAW data than usual, which can change the gradients at elements other than Pt by about a tenth.", "Spin–orbit coupling is left out, which can move the gradients at and beside Pt. In our tests it moved some heavy elements' by next to nothing, and Bi's in Bi₂Se₃ by over half."], "caution": "Some of these results are doubtful; see the notes after them.", "values": {"sites": {"Y": {"Vzz_1e21_V_per_m2": -4.22, "asymmetry": 0.22}, "Al1": {"Vzz_1e21_V_per_m2": 0.74, "asymmetry": 0.82, "isotope": "27Al", "quadrupole_coupling_size_MHz": 2.62, "highest_NQR_line_MHz": 0.714}, "Al2": {"Vzz_1e21_V_per_m2": 0.33, "asymmetry": 0.35, "isotope": "27Al", "quadrupole_coupling_size_MHz": 1.17, "highest_NQR_line_MHz": 0.344}, "Al3": {"Vzz_1e21_V_per_m2": 1.77, "asymmetry": 0.36, "isotope": "27Al", "quadrupole_coupling_size_MHz": 6.27, "highest_NQR_line_MHz": 1.84}, "Al4": {"Vzz_1e21_V_per_m2": 2.55, "asymmetry": 0.35, "isotope": "27Al", "quadrupole_coupling_size_MHz": 9.02, "highest_NQR_line_MHz": 2.65}, "Al5": {"Vzz_1e21_V_per_m2": -1.1, "asymmetry": 0.02, "isotope": "27Al", "quadrupole_coupling_size_MHz": 3.9, "highest_NQR_line_MHz": 1.17}}}, "structure": {"cell": {"a": 4.119, "b": 11.932, "c": 18.186}, "sites": [["Y", "4i", 0, 0, 0.2283], ["Pt", "2a", 0, 0, 0], ["Pt", "4h", 0, 0.2489, 0.5], ["Pt", "4j", 0.5, 0, 0.3738], ["Pt", "8l", 0, 0.3162, 0.3399], ["Al", "4g", 0, 0.3864, 0], ["Al", "4j", 0.5, 0, 0.0881], ["Al", "8l", 0, 0.1191, 0.3913], ["Al", "8l", 0, 0.1704, 0.0799], ["Al", "8l", 0, 0.3088, 0.2044]], "relaxed_in": "r²SCAN", "starting_structure": "a guess, made by putting other elements into another crystal's structure, and relaxing or resizing it with learned potentials"}, "ground_state": {"method": "r²SCAN", "program": "our DFT code", "energy_above_hull_meV_per_atom": 12, "magnetic_order": "none"}, "notes_on_the_results": {"notes": ["At Pt2, a coarser mesh of k-points changes the gradient by 9%.", "At Pt3, a coarser mesh of k-points changes the gradient by 24%.", "At Pt4, a coarser mesh of k-points changes the gradient by 6%.", "By Löwdin's projections, Pt1's d orbitals hold 9.09 electrons, and dxy + dx²−y² − (dxz + dyz)/2 − dz² is +0.04, with z along the axis of Vzz; Pt2's d orbitals hold 9.05 electrons, and dxy + dx²−y² − (dxz + dyz)/2 − dz² is −0.03, with z along the axis of Vzz; Pt4's d orbitals hold 9.03 electrons, and dxy + dx²−y² − (dxz + dyz)/2 − dz² is +0.01, with z along the axis of Vzz. These counts move charge from anions to cations, so they compare only between sites with like neighbours, and to about 0.03 electron. A positive imbalance makes Vzz more positive, but uneven p orbitals, which aren't counted, often outweigh it.", "The gradient at Pt1, Pt2, Pt3 and Pt4 is what is left of large parts that cancel. In our repeats of gradients over 0.3 × 10²¹ V/m² that passed our other checks, our DFT code's and VASP's sizes differed by over a quarter at 3 of 36 sites of Pd and 12 of 55 of Pt.", "At Y, Al1, Al2, Al3, Al4 and Al5, a coarser mesh of k-points may change the gradient by up to a quarter, or by 0.04 × 10²¹ V/m² where it is small.", "Where the asymmetry is near 1, Vzz's sign and axis say little."]}, "run_times": {"this_property": ["Our DFT code, r²SCAN single point with electric field gradients, 2 runs (27 atoms, 800 eV cutoff): 43 s (144 k-points) and 50 s (216 k-points) on 16 vCPUs (AMD EPYC).", "Our DFT code, r²SCAN single point (27 atoms, 216 k-points): 22 s on 16 vCPUs (AMD EPYC).", "Together these used 31 vCPU-minutes."]}}